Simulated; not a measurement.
{"fragment": "O", "formula": "O", "covered_by": "(EtCp)*, 3 in the cell, or 1.8 a nm²", "abbreviations": {"EtCp": "ethylcyclopentadienyl, C7H9"}, "face": "Ru(10-15)", "about": "Part of a network of reactions for the thermal atomic layer deposition of Ru on itself. The slab was cut from the crystal at rev-vdW-DF2's lattice (a = 2.711, c = 4.276 Å), and is 7.2 Å thick, with its lowest 50% of atoms held. It has narrow (0001) terraces, between steps of both close-packed sorts. In rev-vdW-DF2's tests of this slab with Cl, CO and an adatom, a finer k-mesh than the energies' moved an energy of adsorption by up to 0.01 eV (0.6%), a wider cell (where the site was the same) by 0.01 eV (0.6%), and more held layers by 0.13 eV (7.0%), where the percentages are of those energies' mean size.", "method": "Plane-wave PAW DFT in our DFT code. rev-vdW-DF2 made the structures and vibrations, from starts that learned potentials proposed, and r²SCAN+rVV10, optB88-vdW and RPBE are single points on those structures. optB88-vdW is close kin to rev-vdW-DF2, so their agreement shows little. RPBE has no dispersion, so it binds large fragments too weakly, to the slab and to each other. A star marks what is adsorbed. Energies are electronic, with no zero-point energy unless they say so. PET-MAD ran with D3 dispersion. The slab is Ru100, with its lowest 50 atoms held, in a cell of 1.69 nm² by 25 Å, with a dipole correction. Its k-mesh is 2×2 shifted for structures and 2×2 shifted for energies, which are extrapolated from a Gaussian smearing of 0.2 eV. Each energy had a search for lower electronic states. rev-vdW-DF2's also tested for a magnet, and the other methods have spin only where it found one. In a bond or a structure the slab's atoms are marked (s) and the layer's (l), and z is from the slab's highest atom under the layer alone. Atoms count as bonded within 1.22 times the sum of their covalent radii plus 0.1 Å, and hollows of different stacking aren't told apart. Wavenumbers are with the slab held still, so by the reduced mass the stretch of a bond to one of its atoms is too low, by up to about half where that atom is much the lighter. The layer is held still too, so the stretch of a heavy atom's bond to one of its light atoms can be several times too low. The layer's copies are spectators, and whatever the equation names is added to them. Every structure has that same count, which stay whole on the slab but are arranged anew, and its energy is taken against the layer alone, as its own search arranged it, which needn't be the lowest way. What is added can squeeze the spectators into the rest of a small cell, which can cost more than on a wide face at this coverage. Only a metal atom that is added, bare or in a complex, may bond to spectators, and not if one of its ligands is their like. Any other bond to one counts as another species, and so as another step. Whether such a layer would form, or last at a process's temperature, isn't tested here.", "the_layer_alone_in_rev-vdW-DF2": {"copies_by_their_bonds": {"C to 1 Ru (×4)": 2, "C to 1 Ru (×5)": 1}}, "known_errors": ["Against 9 binding energies of H, O and small molecules on Ru, Rh and Ir, derived from measurements, the mean absolute error was 0.33 eV (29% of the mean size) in rev-vdW-DF2, 0.49 (43%) in r²SCAN+rVV10, 0.33 (29%) in optB88-vdW and 0.29 (25%) in RPBE. In rev-vdW-DF2, all of them were too strong. RPBE's error is mostly that of NH₃ and two alkanes, which it binds too weakly or not at all. In rev-vdW-DF2, 7 differences between them of over 0.2 eV (0.61 on average) were 25% off, and 100% had the right sign. So rev-vdW-DF2 missed our pass mark (0.2 eV and 25%, with differences under 50% off and 85% right in sign). Trends between faces are barely tested. No measured case had a halogen, a precursor or a large ligand, or was on Mo or a compound.", "That check is of clean faces. Among spectators only two values were checked, water's binding among O on Ru and CO's barrier to burning among O on Rh (with 0.44 of a layer, against the measured 0.5), and the mean absolute error was 0.18 eV (20% of the mean size) in rev-vdW-DF2, 0.33 (37%) in r²SCAN+rVV10, 0.18 (21%) in optB88-vdW and 0.27 (30%) in RPBE. These are too few for a pass.", "A lower arrangement may exist. A fragment that is no step's reactant has seldom had such a start.", "Of 161 random states and tops on covered faces, a search twice as long from another seed found one lower by over 0.1 eV for 29 (18%), by 1.12 eV at most, and only a higher one for 25. It found one for 1 of the 2 that had none.", "In 14 random cases with no spin in the narrower cells, VASP's r²SCAN+rVV10 gave the saddles' heights over their two ends within 0.008 eV of this program's on average (1.0% of their mean size), and 0.04 eV at worst."], "search": "The learned potential PET-MAD relaxed 66 starts, and then 32 changes to the lowest. Some were set aside, as a spectator broke up (4 starts); it bonded to a spectator (2 starts). Another learned potential relaxed the lowest again. DFT relaxed 4 of the proposed structures.", "reaction": "H2O(g) → O* + H2(g)", "its_energy_eV": {"covered": {"rev-vdW-DF2": -1.0, "r²SCAN+rVV10": -1.03, "optB88-vdW": -1.0, "RPBE": -0.51, "range": "0.52 eV, 59% of their mean size (0.03 eV without RPBE)", "signs": "agree"}, "clean": {"rev-vdW-DF2": -0.78, "r²SCAN+rVV10": -0.83, "optB88-vdW": -0.83, "RPBE": -0.46}}, "rise_from_the_clean_face_eV": {"rev-vdW-DF2": -0.22, "r²SCAN+rVV10": -0.21, "optB88-vdW": -0.18, "RPBE": -0.05, "range": "0.17 eV, 103% of their mean size (0.04 eV without RPBE)", "signs": "agree"}, "in_rev-vdW-DF2": {"bonded": "O to 2 Ru", "bonded_on_the_clean_face": "O to 2 Ru", "bonds_to_the_slab_Å": {"O1–Ru(s)": [1.9, 1.91]}, "bader_charge_e": -0.86, "work_function_eV": {"the_layer_alone": 3.8, "with_it": 3.88}, "wavenumbers_cm-1": "174 401 539", "to_the_nearest_spectators_Å": ["O1–H(l) 2.89", "O1–H(l) 3.14", "O1–H(l) 3.72"], "structure_Å": "O1 0.00 0.00 1.28; Ru(s) -0.49 1.36 0.04; Ru(s) 0.86 -1.14 0.03; H(l) -1.60 -2.37 1.63; H(l) 1.43 2.34 2.80; H(l) 2.60 -2.41 2.42"}, "notes": ["Some of the clean face's values are from a cell of another width."], "run_times": ["a search for a fragment's layers with the learned potential PET-MAD (260 atoms): 8,901 s on 16 vCPUs (AMD EPYC).", "anneals by molecular dynamics, and relaxations with a learned potential, and not DFT (148 atoms): 145 s on one shared H100.", "relaxations with a learned potential, and not DFT, 2 runs (148 to 149 atoms): 2 s each on one shared H100.", "rev-vdW-DF2 relaxation of a slab in our DFT code, 8 runs (148 to 149 atoms): 387 to 1,974 s each on 16 vCPUs (AMD EPYC, Intel Xeon).", "rev-vdW-DF2 single point on a slab in our DFT code, with a search for lower electronic states, 4 runs (148 to 149 atoms): 83 to 2,012 s each on 16 vCPUs (AMD EPYC, Intel Xeon).", "a search for a fragment's poses with the learned potential PET-MAD (101 atoms): 71 s on 16 vCPUs (AMD EPYC).", "a search for a fragment's poses among spectators with the learned potential PET-MAD (149 atoms): 505 s on 16 vCPUs (AMD EPYC).", "r²SCAN+rVV10 single point on a slab in our DFT code, with a search for lower electronic states, 2 runs (148 to 149 atoms): 333 to 1,004 s each on 16 vCPUs (AMD EPYC, Intel Xeon).", "optB88-vdW single point on a slab in our DFT code, with a search for lower electronic states, 2 runs (148 to 149 atoms): 169 to 184 s each on 16 vCPUs (AMD EPYC, Intel Xeon).", "RPBE single point on a slab in our DFT code, with a search for lower electronic states, 2 runs (148 to 149 atoms): 76 to 281 s each on 16 vCPUs (AMD EPYC, Intel Xeon).", "rev-vdW-DF2 force constants of an adsorbate by finite differences in our DFT code (149 atoms): 226 s on 16 vCPUs (AMD EPYC)."]}